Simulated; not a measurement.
{"formula": "InGa4Al", "space_group": "C2/m", "property": "relaxed structure and formation energy", "method": {"name": "r²SCAN", "program": "dft", "known_error": "On alloys and other crystals with few anions or none in our tests, it missed measured formation enthalpies by 0.05 eV per atom and volumes by 1.5% on average. Its competing phases and elements may have used any of our builds. Put on one zero, their energies agreed within 0.13 meV per atom in nine of ten, but about one magnetic run in fifty ended in another state."}, "notes": ["DFT took every step of the relaxation. No distortion of lower symmetry was looked for, except any that an order of spins or orbitals brings, so the crystal may be unstable against one.", "The hull is built from a list of measured and predicted phases of these elements, in the same method. Most of those were relaxed by a learned potential and then loosely by DFT, which in a few left the potential's cell as it was.", "The states at the Fermi level are averaged over about 0.1 eV.", "A label such as Ga1 counts that element's sites, in the structure's order.", "The formation energy is relative to tetragonal In, α-Ga and fcc Al.", "Our list of phases has no other structure of this formula, so none was compared."], "caution": "Some of these results are doubtful; see the notes after them.", "values": {"formation_energy_eV_per_atom": 0.08, "energy_above_hull_meV_per_atom": 80, "cohesive_energy_eV_per_atom": 2.81, "band_gap_eV": 0.0, "states_at_fermi_level_per_eV_per_atom": 0.31, "unenhanced_sommerfeld_coefficient_mJ_per_K2_per_mol_of_atoms": 0.74, "density_g_per_cm3": 5.63, "volume_Å3_per_atom": 20.69, "magnetic_order": "none", "dimensions_of_bonding": 3, "is_polar": false, "nearest_neighbours_Å": {"Ga–Al": 2.6, "Ga–Ga": 2.62, "In–Ga": 2.73}, "neighbours": {"In": "8 Ga at 2.73 to 3.38 Å, 1 In at 3.10 Å and 1 Al at 3.30 Å", "Ga1": "4 Ga (2 at 2.62 and 2 at 2.78 Å), 2 Al at 2.66 Å and 2 In at 2.89 Å", "Ga2": "2 Al at 2.60 and 2.67 Å, 4 Ga (2 at 2.65 and 2 at 2.89 Å) and 2 In at 2.73 and 2.79 Å", "Ga3": "6 Ga at 2.62 to 3.32 Å, 2 Al at 3.00 and 3.27 Å and 2 In at 3.03 and 3.38 Å", "Al": "8 Ga (4 at 2.60 to 2.67 and 4 at 3.00 to 3.27 Å), 1 Al at 2.93 Å and 1 In at 3.30 Å"}, "lowest_mixture_of_other_formulas": [{"formula": "Ga", "share_of_atoms": 0.667}, {"formula": "Al", "share_of_atoms": 0.167}, {"formula": "In", "share_of_atoms": 0.167}], "energy_above_that_mixture_meV_per_atom": 80}, "structure": {"cell": {"a": 12.581, "b": 9.331, "c": 4.261, "beta": 96.8}, "sites": [["In", "4i", 0.1206, 0, -0.0424], ["Ga", "4g", 0, 0.2619, 0], ["Ga", "4i", 0.2609, 0, 0.4974], ["Ga", "8j", 0.1325, 0.2554, 0.5231], ["Al", "4i", 0.385, 0, 0.03]], "relaxed_in": "r²SCAN", "before_relaxation": {"source": "a calculated one from the Alexandria database", "space_group": "C2/m", "cell": {"a": 12.032, "b": 8.419, "c": 5, "beta": 100.03}, "sites": [["In", "4i", 0.1818, 0, 0.0877], ["Ga", "4g", 0, 0.227, 0], ["Ga", "4i", 0.3146, 0, 0.6652], ["Ga", "8j", 0.1253, 0.2139, 0.5489], ["Al", "4i", 0.4397, 0, 0.2283]]}}, "notes_on_the_results": {"notes": ["The crystal's relaxation moved far from the starting structure.", "Started from a learned potential's guess instead, DFT relaxes the crystal into another form, which isn't clearly lower.", "No moments survive from a start with parallel spins."]}, "run_times": {"relaxation_and_ground_state": ["The learned potential PET-MAD, first guess at the structure, which DFT may not use (12 atoms): 16 s on 4 vCPUs (AMD EPYC).", "r²SCAN single point, 4 runs (12 atoms): from 21 s (36 k-points, spin-polarised) to 33 s (147 k-points, light settings) on 4 vCPUs (Intel Xeon), summing to 97 s.", "r²SCAN single point, 4 runs (12 atoms): from 7 s (147 k-points, spin-polarised, light settings) to 19 s (384 k-points) on 16 vCPUs, summing to 55 s.", "r²SCAN relaxation, 5 runs (12 atoms): from 12 s (72 k-points, 7 steps) to 37 s (384 k-points, 16 steps) on 16 vCPUs, summing to 2.1 min.", "r²SCAN single point with band energies (12 atoms, 189 k-points, bands at 271 k-points): 29 s on 16 vCPUs (Intel Xeon).", "Together these used 63 vCPU-minutes."]}}